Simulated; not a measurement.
{"formula": "UO", "space_group": "R-3m", "property": "relaxed structure and ground state", "method": {"name": "r²SCAN+D3", "program": "dft", "in_general": "The crystal is relaxed with density functional theory in a plane-wave PAW code, using r²SCAN+D3, with spin. That is r²SCAN, a meta-GGA functional, with the D3(BJ) correction for dispersion forces. DFT starts from a learned potential's guess (PET-MAD or PET-OMat) where that lies near the starting structure, and from the starting structure too where the guess goes far. A few collinear magnetic orders are tried wherever a moment survives, and the relaxation keeps the starting symmetry unless such an order lowers it. All this is at 0 K, for perfectly ordered crystals, without zero-point energy, spin–orbit coupling or a Hubbard U. D3 adds an attraction between pairs of atoms, whose strength goes by their elements and their numbers of neighbours. It is used with Becke–Johnson damping and without its three-body term. D4 has one, but its pair terms differ too, since they depend on charges and have other fitted numbers. In the binding between layers, chains or molecules, that difference outweighed the triples in about half of 38 crystals that we compared. For some elements the pairs' strength can change abruptly with the number of neighbours, which put steps of up to 75 meV per atom in the energies of their measured crystals as we scaled the cells. Such steps turned up with Cr, Mn, Fe, Co, Ni, Ge, Mo, Tc, Ru, Pd, In, Sn, W, Re, Tl and Pb, though seldom with some of them.", "caveats": ["The moments on uranium are the spins alone, without the orbital moment, which opposes the spin and is usually as large or larger. The real moments on uranium, and their order, may be quite different, and in many such metals they vanish.", "Spin–orbit coupling, which is left out, splits the 5f bands of uranium, and DFT can miss strong correlation in them, so the real states at the Fermi level may be quite different.", "In our tests, r²SCAN's volumes for metals with moments on uranium ran from 4% too small to 7% too large.", "The ground state's runs didn't search the filling of the open d or f shell, so a state of lower energy, perhaps with a gap, may have been missed.", "Rock-salt UO is known only with some C or N in place of O. This is the ideal pure compound."]}, "notes": ["The moments on uranium are the spins alone, without the orbital moment, which opposes the spin and is usually as large or larger. The real moments on uranium, and their order, may be quite different, and in many such metals they vanish.", "Uranium has no stable isotope, so this crystal is radioactive."], "caution": "Some of these results are doubtful; see the notes after them.", "values": {"volume_Å3_per_atom": 14.31, "density_g_per_cm3": 14.74, "formation_energy_eV_per_atom": -2.559, "band_gap_eV": 0.0, "magnetic_order": "ferromagnetic", "net_spin_moment_μB_per_formula_unit": 2.13, "largest_atomic_spin_moment_μB": 1.67}, "structure": {"cell": {"a": 3.257, "c": 9.346}, "sites": [["U", "3a", 0, 0, 0], ["O", "3b", 0, 0, 0.5]], "relaxed_in": "r²SCAN+D3", "starting_structure": "a calculated one from the Materials Project", "before_relaxation": {"space_group": "Fm-3m", "cell": {"a": 4.863}, "sites": [["U", "4a", 0, 0, 0], ["O", "4b", 0.5, 0.5, 0.5]]}}, "notes_on_the_results": {"notes": ["Relaxed UO: space group R-3m, 2 atoms in the primitive cell, 14.31 Å³ per atom, 14.74 g/cm³", "The crystal began in space group Fm-3m with 2 atoms in the primitive cell, and lost some of that symmetry.", "Neighbours: U has 6 O at 2.44 Å and 6 U at 3.26 Å [UO₆ octahedron, angles 84 to 96°]. O has 6 U at 2.44 Å.", "Formation energy: −2.559 eV per atom, from α-U (space group Cmcm) and O₂ molecules.", "A partly filled 5f shell has several states in r²SCAN, and a calculation can end in one that is up to 0.1 eV per atom above the lowest, with another gap and another ranking of the magnetic orders. In our tests, r²SCAN's volumes for metals with moments on uranium ran from 4% too small to 7% too large. An order of the 5f electrons can distort a crystal far more here than it really does: in our tests in r²SCAN it strained a cubic one by 3.5%, where at most 0.07% has been measured.", "Magnetism: ferromagnetic, with a net moment of 2.13 μB per formula unit (μ₀M = 0.869 T). The pairs that O bridges at over 140° are U–O–U at 4.88 Å (180°). The moments within atomic spheres, whose radii are about 0.4 of each atom's shortest bond and so grow with it, are U 1.67, O −0.03 μB.", "This is the lowest state found from 21 collinear starts. On one structure close to the final one, rougher runs with fewer k-points give the states these energies in meV per U, by the share of U–U pairs that are opposed: parallel, 0; none at 3.26 Å, half at 3.64 Å and half at 4.88 Å, +17.9; none at 3.26 Å, all at 3.64 Å and all at 4.88 Å, +36; 2/3 at 3.26 Å, 1/3 at 3.64 Å and all at 4.88 Å, +137. One opposed order ends in a cell of another shape, which differs from this one by a strain of up to 14%, and lies 36 meV per U above this state. That isn't a coupling of the spins, and isn't counted as one. The list leaves out further states, from +180 up.", "The starting symmetry leaves electrons in a partly filled degenerate level, so strains that split it were tried too, and led to this state.", "Parallel spins gain 94 meV per U on leaving the crystal's symmetry, under which the electrons share a degenerate level's orbitals equally. That comes from filling some of those orbitals rather than others, together with the distortion, and mostly from the filling if the atoms hardly move.", "Spin–orbit coupling, which is left out here, splits an f shell's levels by itself, so the real crystal may have no such gain and no such distortion.", "Band gap (r²SCAN+D3): none, so it is a metal. The density of states at the Fermi level, averaged over about 0.1 eV, is 0.62 per eV per atom. Its spin polarisation is 47%, in favour of the majority spin. Spin–orbit coupling, which is left out, splits the 5f bands of uranium, and DFT can miss strong correlation in them, so the real states at the Fermi level may be quite different."], "on_the_method": {"caveats": ["An order of the 5f electrons can distort a crystal far more here than it really does: in our tests in r²SCAN it strained a cubic one by 3.5%, where at most 0.07% has been measured."]}}, "run_times": {"this_calculation": ["The learned potential PET-OMat, first guess at the structure, which DFT may not use (2 atoms): 12 s on 4 vCPUs (AMD EPYC).", "r²SCAN+D3 single point, 28 runs: from 2 s (2 atoms, 7×7×7 k-mesh, spin-polarised) to 34 s (8 atoms, 216 k-points, spin-polarised, light settings) on 4 vCPUs, summing to 4.6 min.", "r²SCAN+D3 single point, 2 runs (spin-polarised): 18 s (4 atoms, 4,000 k-points) and 40 s (8 atoms, 2,000 k-points) on 16 vCPUs (Intel Xeon).", "r²SCAN+D3 relaxation, 5 runs (spin-polarised): from 18 s (2 atoms, 15×15×15 k-mesh, 5 steps) to 78 s (4 atoms, 722 k-points, 5 steps) on 4 vCPUs, summing to 3.9 min.", "r²SCAN+D3 relaxation, 9 runs (spin-polarised): from 48 s (8 atoms, 400 k-points, 6 steps) to 6.8 min (4 atoms, 3,600 k-points, 11 steps) on 16 vCPUs (Intel Xeon), summing to 17 min.", "r²SCAN+D3 single point with band energies (2 atoms, 20×20×20 k-mesh, bands at 781 k-points, spin-polarised): 48 s on 4 vCPUs (Intel Xeon).", "s-dftd3, D3 dispersion energies at several volumes (2 atoms): 2 s on 4 vCPUs (AMD EPYC).", "Together these used 5.5 vCPU-hours."]}}